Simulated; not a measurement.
{"film": "Rh", "face": "Rh(111)", "precursor": "Rh(CH2CHCH2)(CO)2", "co_reactants": ["O3"], "about": "A calculated cycle of thermal atomic layer deposition (ALD), in growth on one face of the film itself, so it says nothing of nucleation on another material. Its values are calculated, and use a measurement only where they say so. The precursor and the process may never have been tried, and volatility wasn't calculated. * marks an adsorbed species, (g) a gas and (s) a solid. Formulas show which atoms are joined, and no multiple bonds.", "caveat": "In rev-vdW-DF2's tests of this slab with Cl, CO and an adatom, a finer k-mesh than the energies' moved an energy of adsorption by up to 0.01 eV (0.6%), a wider cell (where the site was the same) by 0.04 eV (2.1%), and more held layers by 0.06 eV (3.0%), where the percentages are of those energies' mean size. The clean slab has no moment in rev-vdW-DF2, but r²SCAN+rVV10 has a magnetic state that is 3 meV an atom lower, which isn't used.", "series": ["Thermal ALD on Rh(111) with O3, in which the metal's precursor changes", "Thermal ALD on Rh(111) from Rh(CH2CHCH2)(CO)2, in which the co-reactant changes", "Thermal ALD from Rh(CH2CHCH2)(CO)2 and O3, in which the film or its face changes"], "conditions": "Rh(CH2CHCH2)(CO)2 at 10 Pa for 2 s, then O3 at 100 Pa for 10 s, each followed by 5 s in vacuum.", "method": {"slab": "The slab was cut from the crystal at rev-vdW-DF2's lattice (a = 3.811 Å), and is 6.6 Å thick, with its lowest 50% of atoms held.", "dft": "Plane-wave PAW DFT in our DFT code. Each adsorbed fragment and each step was calculated alone on a slab about 11 to 14 Å wide. Learned potentials proposed poses and paths, and rev-vdW-DF2 gave the structures and the adsorbates' harmonic vibrations. r²SCAN+rVV10, optB88-vdW and RPBE are single points on those. optB88-vdW is close kin to rev-vdW-DF2, so their agreement shows little. RPBE has no dispersion, and can leave a molecule unbound on those structures, which acts as a false barrier to its landing, so its kinetics means little for bulky precursors.", "network": "The steps were listed by rule: the loss of each ligand, the scissions of small fragments, chosen transfers of H and of ligands, and the ways to volatile products. A step outside that list may be faster. A metal complex or silane that any of our cycles doses is taken only in the pose in which it lands, even where a step makes it on the face. Some have a form that is lower by 0.2 to about 2 eV, so such a step can be far too slow. A larger ligand breaks down only by the one or two routes that a rough search with the learned potential PET-MAD found easiest, and takes H in one order. That choice matters: for one Ru precursor, adding other cycles' carbon fragments cut the growth 7 to 600 times, and the precursor's own deposition thousands of times.", "rates": "Harmonic transition-state theory, on the adsorbates' own modes less a saddle's lowest, with those under 50 cm⁻¹ raised to that, and ideal gases with their full entropy. There's no tunnelling, and equivalent paths count once. Diffusion and a molecule's landing in its adsorbed state are assumed to have no barrier. An atom joins or leaves a solid, with no barrier, as a bare adatom. On a flat face a lone one usually lies well above the solid, so the last ligand may leave more easily at a real step or island. A metal atom can also do so with one of the face's O, as at a kink, and in a further run with one halogen. Either can give etching, which may or may not be real. Where DFT's layers of a compound film's own elements, or of Al or Zn, gather into islands, atoms also pass straight between those and the solids, which can speed etching as well as growth, though a step's values are a lone adatom's. Other atoms first have to leave theirs.", "simulation": "Our own mean-field rate equations, with 15 sites a nm² and nothing fitted to measurements, ran from the clean face for up to 100 cycles. Residues can go on building up for thousands, so even a growth that isn't marked as still changing may later fall, or stop. By-products never return, one with a metal, Si or B but no C or H leaves no faster than its vapour pressure in that functional allows (where it isn't also a reactant, and the calculated solids and 100 Pa of O2 can make it up; RPBE's is often many powers of ten above the others', and can give false etching), and the face keeps its structure. In a cycle, residues stay on top and block the face, and a solid that their chemical potentials favour is only noted. The precursor was also run by itself, on the steps that all its cycles on this face share, and once more with its metal's carbides, nitrides, oxides and phosphides free to grow and one atomic layer of the film within reach. Any carbon of its own can also become graphite, with no barrier, in a third such run, and in no other. In those three its own O, and its N except on a nitride, are crowded as its other fragments are. No other solid has a surface of its own, so the model can miss the growth of an oxide that ends a real window. The cycles ended sooner only where they repeated exactly, or were very slow to integrate. Any others are marked as still changing if their deposit varied by over 5% plus 0.005 atoms a nm² in the last 30, unless they swing. A swing's mean can depend on the time steps. Bare foreign adatoms that are under 1e-20 a site name no solid, unless the face also holds islands of them, or bare carbon chains.", "crowding": "A fragment's binding weakens as in DFT's layers of it, or of one with the same two or more atoms other than H, and steeply beyond the densest, which a small cell can make too sharp for a large ligand. Any other, and NH3, is raised by the layer's spreading pressure times its van der Waals footprint, and if it's volatile by at most its binding. Any attraction in DFT's layers is left out, unless single atoms gather into islands. A gas with a calculated vapour pressure counts as volatile above 1e-4 Pa, a sharp switch that can itself start or stop the growth. Only this cycle's own layers lend their curves, so another cycle on this face may crowd the same fragment differently. A molecule that may lie on top of the layer takes almost no room, so one that evaporates slowly can pile up past a layer. A metal complex's saddle is raised as its reactants are, and any other by the mean of its two sides. There are no hydrogen bonds between unlike species, so NH3 and H2O are hindered too much. In 5678 of our rev-vdW-DF2 calculations of a fragment or a saddle in a layer of another, made after this rule was chosen, the mean rise was 0.52 eV, and 0.80 eV by this rule, whose mean error was 0.50 eV (77% of the rises' mean size). 40% of those layers were of O, CO, Cl or F, and 75% on pure metals. A full layer can jam, since a step's products need their whole size in it, which can give a false lack of growth. Growth can be very sensitive to those sizes: making one residue 7% smaller cut one cycle's a hundredfold, and giving fragments that differ only in H their own sizes, in place of one, moved some onsets by over 200 K, in several functionals alike. The model also assumes that H crowds only H, that bare metal atoms crowd only each other, that a co-reactant's own O, N, halogen, Si, B, Al or Zn species crowd only each other (but for O beside a halide or oxide precursor), and that all the rest crowd each other. In DFT's layers those groups do crowd each other. The assumption stands in for a real layer's defects and for reactions on top of it, so the groups' amounts can add up to more than a real face holds. One further run has a single group. Where a layer was calculated in two cells, and its lone fragment binds more strongly in the wider one than in the narrower, that gain is left out, as is any smaller repulsion."}, "checks_against_measurements": ["This model missed our pass mark against published processes (70% of each outcome right, and temperatures within 50 K, better than guessing their median and 75% in order). So did an earlier version, whose cases guided its changes. It ran at its own doses, on flat faces, and is fitted to no case, but wasn't built blind to any. Growth counted, self-limited or not, at any temperature that the paper tried, unless one foreign solid stayed favoured. The figures are rev-vdW-DF2's. Its new cases are too few for a pass. Of 6 processes that grew the metal, it grew it in 3, but all of those are just old cases with one more dose. In 6 that grew an oxide or a nitride, it grew no metal, but nothing else either. For 7 precursors, its temperatures of decomposition were a mean 219 K from the published ones (42% of the absolute temperature; +162 K with its sign), or 120 K (23%; +40 K) if their carbon can become graphite, against 85 K for guessing their median. Many of the published ones are only upper bounds, and one is disputed. On the old cases, which are no test of the changes, it grew the metal in 19 of the 24 that did (RPBE in 4, and rev-vdW-DF2 in 2 if every adsorbate crowds every other), and wrongly in 3 of the 11 that didn't. It was off by 78 K (16%; +58 K) in 18 lowest reported temperatures of growth, against 47 K for guessing, and by 267 K (50%; +255 K) in 8 of decomposition, or 126 K (24%; +37 K) with graphite, against 86 K. Temperatures outside 50 to 650 °C count as those ends, and without graphite 9 of the 15 precursors didn't decompose below 650 °C. Most of the processes that grew the metal burn the ligands of Ru, Rh or Ir, and none confirms the model's growth from a chloride, or of a silicide or an aluminide.", "Against the tabulated enthalpies of 26 whole reactions of 12 precursors (halides, carbonyls and RuO₄), for each molecule of precursor, the mean absolute error was 1.57 eV (47% of the mean size) in rev-vdW-DF2, 1.59 (47%) in r²SCAN+rVV10, 1.94 (57%) in optB88-vdW and 1.76 (52%) in RPBE. Every one was too far uphill in every method, so the methods' spread doesn't show this error. VASP repeated three of them in all but RPBE, and was a further 0.05 to 0.36 eV uphill (2% to 13% of the error). In rev-vdW-DF2, 93 differences between them of over 0.3 eV (5.1 on average) were 15% off, and 95% had the right sign. So rev-vdW-DF2 missed our pass mark (0.5 eV and 15%). For 3 that burn two precursors' ligands, the mean absolute error was 5.53 eV (8.9% of the mean size) in rev-vdW-DF2, 4.46 (7.1%) in r²SCAN+rVV10, 5.67 (9.1%) in optB88-vdW and 4.88 (7.8%) in RPBE. So rev-vdW-DF2 missed our pass mark (the same).", "Against 15 barriers of small molecules on Ru, Rh, Ir and NiAl, derived from measurements (three are those of functionals that match molecular beams, one of them RPBE), the mean absolute error was 0.41 eV (46% of the mean size) in rev-vdW-DF2, 0.50 (55%) in r²SCAN+rVV10, 0.35 (39%) in optB88-vdW and 0.16 (18%) in RPBE. On average rev-vdW-DF2 put the 7 from the gas 0.56 eV (77%) too low, the 5 splittings on the surface 0.29 eV (31%) too low and the 3 recombinations 0.28 eV (22%) too high. In rev-vdW-DF2, 29 differences between them of over 0.2 eV (0.87 on average) were 58% off, and 86% had the right sign. So rev-vdW-DF2 missed our pass mark (0.2 eV and 25%, with differences under 50% off and 85% right in sign). RPBE met it. Trends between faces are barely tested. No measured case had a halogen, a precursor or a large ligand, or was on Mo or a silicide.", "Against 9 binding energies of H, O and small molecules on Ru, Rh and Ir, derived from measurements, the mean absolute error was 0.33 eV (29% of the mean size) in rev-vdW-DF2, 0.49 (43%) in r²SCAN+rVV10, 0.33 (29%) in optB88-vdW and 0.29 (25%) in RPBE. In rev-vdW-DF2, all of them were too strong. RPBE's error is mostly that of NH₃ and two alkanes, which it binds too weakly or not at all. In rev-vdW-DF2, 7 differences between them of over 0.2 eV (0.61 on average) were 25% off, and 100% had the right sign. So rev-vdW-DF2 missed our pass mark (0.2 eV and 25%, with differences under 50% off and 85% right in sign). Trends between faces are barely tested. No measured case had a halogen, a precursor or a large ligand, or was on Mo or a compound."], "this_network": {"fragments": 61, "steps": {"with a saddle": 118, "with an estimated top": 2, "dropped, since a fragment of theirs falls apart by itself": 1, "left out for want of a value": 1}, "layers": 11, "left_out": ["CH2* + O* → CH* + OH*"]}, "how_steps_are_given": "Each functional's list is the reaction energy and the barrier (electronic, in eV), and log10 of the rate constant per second at 200, 300 and 400 °C. All are for the bare face, and count from reactants that lie apart, so crowding changes them. A rate is the constant times each reactant's coverage, and a landing's is for one site at its dose's pressure. The bonds and the prefactor are rev-vdW-DF2's, and the prefactor goes with the electronic barrier at 300 °C. The lists of fastest steps rank only scissions, chosen transfers and desorption, and not additions or most other reverse steps, which may be faster.", "cycle": {"simulation": "rev-vdW-DF2's at 200 °C", "outcome": "self-limited growth", "its last cycle's balance for each Rh atom, to two figures, without traces but with side reactions, which an endless supply of gas can make huge": "Rh(CH2CHCH2)(CO)2(g) + 4.2e+06 O3(g) → Rh(s) + 4.9 CO2(g) + 1.9 H2(g) + 6.4e+06 O2(g) + 0.59 H2O(g)", "route": "One closed route along that cycle's net flows, for one unit of Rh. Others run beside it, so its net reaction needn't be the balance.", "net": {"reaction": "Rh(CH2CHCH2)(CO)2(g) + 17/2 O3(g) → Rh(s) + 5 CO2(g) + 2 H2(g) + 17/2 O2(g) + 1/2 H2O(g)", "electronic energy, and free energy at 200, 300 and 400 °C with each gas at 1 bar, in eV": {"rev-vdW-DF2": [-29.53, -33.62, -34.44, -35.25], "r²SCAN+rVV10": [-33.45, -37.54, -38.36, -39.17], "optB88-vdW": [-29.95, -34.04, -34.86, -35.67], "RPBE": [-30.27, -34.36, -35.18, -35.99]}, "agreement": "The functionals agree on the sign at 300 °C, where they differ by up to 3.92 eV, or 11% of its mean size.", "by_other_methods": {"about": "Enthalpy at 298 K, partly from measurement. The gases and the solid's free atoms are in each method, in Gaussians, with rev-vdW-DF2's vibrations. The atoms condense by their elements' measured enthalpies of sublimation (CRC Handbook, 2000), and a compound forms from its elements in rev-vdW-DF2. It has no spin–orbit coupling, whose lowering of a heavy atom would put deposition further downhill. No rate or simulation uses it. Against the tabulated enthalpies of 12 reductions of gaseous halides and oxides by H₂, the mean absolute error was 0.46 eV (20% of the mean size) in ωB97M-V, 0.55 (23%) in ωB97M(2) and 0.35 (15%) in CCSD(T). So ωB97M-V missed our pass mark (0.5 eV and 15%). On the 26 reactions by which the slabs' methods were checked, the mean absolute error was 0.72 eV (21% of the mean size) in ωB97M-V, 0.85 (25%) in ωB97M(2) and 0.32 (9.4%) in CCSD(T). On the 3 that burn ligands, the mean absolute error was 1.68 eV (2.7% of the mean size) in ωB97M-V, 1.68 (2.7%) in ωB97M(2) and 0.32 (2.1%) in CCSD(T) (on the 1 that gave a value). No scored case had Rh or Ir.", "enthalpy_at_25_°C_eV": {"CCSD(T)": -32.66, "ωB97M-V": -35.64, "ωB97M(2)": -34.82}}}, "doses": [{"dose": "Rh(CH2CHCH2)(CO)2", "sum": "Rh(CH2CHCH2)(CO)2(g) + 2 O* → Rh(s) + 2 CO2(g) + CCHC* + 2 H2(g)", "steps": [{"step": "Rh(CH2CHCH2)(CO)2(g) → Rh(CH2CHCH2)(CO)2*", "rev-vdW-DF2": [-3.27, 0.0, 3.8, 3.7, 3.7], "r²SCAN+rVV10": [-3.78, 0.0, 3.8, 3.7, 3.7], "optB88-vdW": [-3.25, 0.0, 3.8, 3.7, 3.7], "RPBE": [-1.63, 0.0, 3.8, 3.7, 3.7]}, {"step": "Rh(CH2CHCH2)(CO)2* → Rh(CH2CHCH2)(CO)* + CO*", "rev-vdW-DF2": [-0.11, 0.25, 10.7, 11.1, 11.5], "r²SCAN+rVV10": [-0.1, 0.24, 10.8, 11.3, 11.6], "optB88-vdW": [-0.07, 0.26, 10.6, 11.1, 11.4], "RPBE": [-0.14, 0.22, 11.1, 11.5, 11.7], "bonds_at_the_saddle": "Rh–C 2.76 Å", "log10_prefactor": 13.4}, {"step": "Rh(CH2CHCH2)(CO)* → Rh(CH2CHCH2)* + CO*", "rev-vdW-DF2": [0.08, 0.19, 10.6, 11.0, 11.2], "r²SCAN+rVV10": [0.12, 0.2, 10.5, 10.9, 11.1], "optB88-vdW": [0.13, 0.2, 10.5, 10.9, 11.1], "RPBE": [0.06, 0.21, 10.4, 10.8, 11.1], "bonds_at_the_saddle": "Rh–O 3.15 Å", "log10_prefactor": 12.6}, {"step": "Rh(CH2CHCH2)* → Rh* + CH2CHCH2*", "rev-vdW-DF2": [0.16, 0.38, 8.5, 9.1, 9.5], "r²SCAN+rVV10": [0.1, 0.34, 9.0, 9.5, 9.8], "optB88-vdW": [0.17, 0.41, 8.1, 8.8, 9.2], "RPBE": [0.56, 0.82, 3.8, 5.2, 6.2], "bonds_at_the_saddle": "Rh–C 2.18 Å", "log10_prefactor": 12.4}, {"step": "CH2CHCH2* → CH2CHCH* + H*", "rev-vdW-DF2": [0.06, 0.53, 8.2, 9.0, 9.5], "r²SCAN+rVV10": [0.0, 0.5, 8.6, 9.3, 9.8], "optB88-vdW": [0.17, 0.66, 6.9, 7.9, 8.6], "RPBE": [0.19, 0.68, 6.7, 7.7, 8.4], "bonds_at_the_saddle": "C–H 1.60 Å", "log10_prefactor": 13.7}, {"step": "CH2CHCH* → CH2CHC* + H*", "rev-vdW-DF2": [-0.22, 0.32, 10.7, 11.1, 11.4], "r²SCAN+rVV10": [-0.28, 0.3, 10.9, 11.3, 11.5], "optB88-vdW": [-0.15, 0.4, 9.9, 10.4, 10.8], "RPBE": [-0.17, 0.38, 10.1, 10.6, 11.0], "bonds_at_the_saddle": "C–H 1.57 Å", "log10_prefactor": 13.9}, {"step": "CH2CHC* → CHCHC* + H*", "rev-vdW-DF2": [0.02, 0.55, 8.4, 9.2, 9.8], "r²SCAN+rVV10": [-0.09, 0.49, 9.1, 9.8, 10.3], "optB88-vdW": [0.13, 0.66, 7.2, 8.2, 9.0], "RPBE": [0.15, 0.68, 7.0, 8.1, 8.9], "bonds_at_the_saddle": "C–H 1.58 Å", "log10_prefactor": 14.1}, {"step": "CHCHC* → CCHC* + H*", "rev-vdW-DF2": [0.23, 0.75, 6.4, 7.6, 8.4], "r²SCAN+rVV10": [0.19, 0.75, 6.4, 7.6, 8.4], "optB88-vdW": [0.32, 0.84, 5.5, 6.8, 7.8], "RPBE": [0.29, 0.81, 5.8, 7.1, 8.0], "bonds_at_the_saddle": "C–H 1.63 Å", "log10_prefactor": 14.2}, {"step": "CO* + O* → CO2*", "times": "2", "rev-vdW-DF2": [0.95, 1.43, -2.1, 0.6, 2.5], "r²SCAN+rVV10": [1.12, 1.54, -3.2, -0.3, 1.7], "optB88-vdW": [0.86, 1.39, -1.6, 1.0, 2.9], "RPBE": [0.38, 1.36, -1.2, 1.3, 3.1], "bonds_at_the_saddle": "O–C 1.78 Å", "log10_prefactor": 13.2}, {"step": "CO2* → CO2(g)", "times": "2", "rev-vdW-DF2": [0.17, 0.17, 12.3, 12.4, 12.5], "r²SCAN+rVV10": [0.27, 0.27, 11.3, 11.6, 11.8], "optB88-vdW": [0.23, 0.23, 11.7, 11.9, 12.1], "RPBE": [-0.11, 0.0, 13.0, 13.1, 13.1], "log10_prefactor": 14.0}, {"step": "2 H* → H2*, with no saddle by assumption", "times": "2", "note": "Many starts of H2* fell apart as they relaxed on the learned potential PET-MAD, so the simulation lets it split and rejoin with no saddle, beside any path that has one. DFT didn't test that.", "reaction_energy_eV": {"rev-vdW-DF2": 0.57, "r²SCAN+rVV10": 0.62, "optB88-vdW": 0.53, "RPBE": 0.53}}, {"step": "H2* → H2(g)", "times": "2", "rev-vdW-DF2": [0.47, 0.47, 9.4, 10.2, 10.7], "r²SCAN+rVV10": [0.65, 0.65, 7.4, 8.6, 9.3], "optB88-vdW": [0.39, 0.39, 10.3, 10.9, 11.3], "RPBE": [0.22, 0.22, 12.0, 12.3, 12.6], "log10_prefactor": 14.3}, {"step": "Rh* → Rh(s)", "reaction_energy_eV": {"rev-vdW-DF2": -1.55, "r²SCAN+rVV10": -1.62, "optB88-vdW": -1.47, "RPBE": -1.36}}]}, {"dose": "O3", "sum": "17/2 O3(g) + CCHC* → 3 CO2(g) + 17/2 O2(g) + 1/2 H2O(g) + 2 O*", "steps": [{"step": "O3(g) → O2* + O*", "times": "17/2", "note": "No minimum was found for O3*, whose pieces stand for it.", "rev-vdW-DF2": [-5.22, 0.0, 5.1, 5.0, 5.0], "r²SCAN+rVV10": [-5.83, 0.0, 5.1, 5.0, 5.0], "optB88-vdW": [-5.32, 0.0, 5.1, 5.0, 5.0], "RPBE": [-4.15, 0.0, 5.1, 5.0, 5.0]}, {"step": "CCHC* → CHC* + C*", "rev-vdW-DF2": [-0.02, 1.13, 2.1, 4.2, 5.6], "r²SCAN+rVV10": [-0.18, 1.13, 2.2, 4.2, 5.6], "optB88-vdW": [0.04, 1.13, 2.2, 4.2, 5.6], "RPBE": [0.07, 1.18, 1.6, 3.7, 5.2], "bonds_at_the_saddle": "C–C 2.15 Å", "log10_prefactor": 14.1}, {"step": "CHC* + O* → CHCO*", "rev-vdW-DF2": [-0.22, 1.61, -4.2, -1.2, 0.9], "r²SCAN+rVV10": [-0.03, 1.78, -6.0, -2.7, -0.3], "optB88-vdW": [-0.32, 1.57, -3.7, -0.8, 1.3], "RPBE": [-0.56, 1.57, -3.8, -0.9, 1.2], "bonds_at_the_saddle": "C–O 1.90 Å", "log10_prefactor": 13.0}, {"step": "CHCO* → CO* + CH*", "rev-vdW-DF2": [-1.19, 0.24, 11.0, 11.4, 11.7], "r²SCAN+rVV10": [-1.33, 0.2, 11.4, 11.8, 12.0], "optB88-vdW": [-1.13, 0.32, 10.1, 10.7, 11.0], "RPBE": [-1.11, 0.31, 10.2, 10.8, 11.1], "bonds_at_the_saddle": "C–C 1.59 Å", "log10_prefactor": 13.5}, {"step": "O2* → O2(g)", "times": "17/2", "rev-vdW-DF2": [1.7, 1.7, -1.0, 2.1, 4.2], "r²SCAN+rVV10": [1.71, 1.71, -1.1, 2.0, 4.1], "optB88-vdW": [1.73, 1.73, -1.3, 1.8, 3.9], "RPBE": [0.92, 0.92, 7.3, 8.9, 10.0], "log10_prefactor": 17.0}, {"step": "CH* + O* → HCO*", "rev-vdW-DF2": [0.4, 1.68, -4.6, -1.5, 0.7], "r²SCAN+rVV10": [0.52, 1.84, -6.3, -2.9, -0.4], "optB88-vdW": [0.36, 1.69, -4.6, -1.5, 0.7], "RPBE": [0.28, 1.66, -4.4, -1.3, 0.9], "bonds_at_the_saddle": "C–O 1.81 Å", "log10_prefactor": 13.3}, {"step": "HCO* → CO* + H*", "rev-vdW-DF2": [-1.08, 0.34, 10.3, 10.8, 11.2], "r²SCAN+rVV10": [-1.15, 0.31, 10.7, 11.2, 11.5], "optB88-vdW": [-1.01, 0.39, 9.8, 10.4, 10.9], "RPBE": [-1.15, 0.35, 10.2, 10.8, 11.2], "bonds_at_the_saddle": "C–H 1.19 Å", "log10_prefactor": 13.9}, {"step": "C* + O* → CO*", "rev-vdW-DF2": [-0.96, 1.84, -6.1, -2.7, -0.3], "r²SCAN+rVV10": [-0.79, 2.03, -8.2, -4.4, -1.8], "optB88-vdW": [-1.0, 1.84, -6.1, -2.7, -0.3], "RPBE": [-1.24, 1.8, -5.7, -2.4, 0.0], "bonds_at_the_saddle": "C–O 1.86 Å", "log10_prefactor": 13.5}, {"step": "CO* + O* → CO2*", "times": "3", "values": "as above"}, {"step": "CO2* → CO2(g)", "times": "3", "values": "as above"}, {"step": "H* + O* → OH*", "times": "1/2", "rev-vdW-DF2": [0.29, 1.29, 0.6, 2.9, 4.5], "r²SCAN+rVV10": [0.29, 1.4, -0.6, 1.9, 3.7], "optB88-vdW": [0.25, 1.3, 0.4, 2.8, 4.4], "RPBE": [0.3, 1.27, 0.8, 3.1, 4.7], "bonds_at_the_saddle": "O–H 1.36 Å", "log10_prefactor": 14.2}, {"step": "OH* + H* → H2O*", "times": "1/2", "rev-vdW-DF2": [0.03, 0.95, 4.0, 5.8, 7.0], "r²SCAN+rVV10": [0.17, 1.14, 2.0, 4.1, 5.5], "optB88-vdW": [-0.01, 0.94, 4.1, 5.8, 7.0], "RPBE": [-0.24, 0.77, 5.9, 7.3, 8.3], "bonds_at_the_saddle": "O–H 1.53 Å", "log10_prefactor": 14.1}, {"step": "H2O* → H2O(g)", "times": "1/2", "rev-vdW-DF2": [0.5, 0.5, 10.1, 10.8, 11.3], "r²SCAN+rVV10": [0.64, 0.64, 8.6, 9.6, 10.2], "optB88-vdW": [0.51, 0.51, 10.0, 10.7, 11.2], "RPBE": [0.08, 0.08, 13.0, 13.1, 13.1], "log10_prefactor": 15.2}]}]}, "competing_reactions": {"fastest_steps_of_each_reactant_and_ligand": {"Rh(CH2CHCH2)(CO)2*": [{"step": "Rh(CH2CHCH2)(CO)2* → Rh(CH2CHCH2)(CO)* + CO*", "values": "as above"}, {"step": "Rh(CH2CHCH2)(CO)2* → Rh(CO)2* + CH2CHCH2*", "note": "Its top is the highest of several saddles.", "rev-vdW-DF2": [-0.18, 0.53, 7.6, 8.4, 9.0], "r²SCAN+rVV10": [-0.3, 0.5, 7.9, 8.7, 9.2], "optB88-vdW": [-0.08, 0.61, 6.8, 7.8, 8.4], "RPBE": [0.23, 0.93, 3.4, 4.9, 6.0], "bonds_at_the_saddle": "Rh–C 2.20 Å", "log10_prefactor": 13.1}, {"step": "Rh(CH2CHCH2)(CO)2* → Rh(CH2CHCH)(CO)2* + H*", "rev-vdW-DF2": [-0.18, 0.69, 6.8, 7.7, 8.4], "r²SCAN+rVV10": [-0.32, 0.57, 8.0, 8.7, 9.3], "optB88-vdW": [-0.02, 0.89, 4.6, 5.9, 6.8], "RPBE": [0.27, 1.21, 1.2, 3.1, 4.5], "bonds_at_the_saddle": "C–H 1.56 Å", "log10_prefactor": 13.8}, {"step": "Rh(CH2CHCH2)(CO)2* → Rh(CH2CHCH2)(CO)2(g)", "rev-vdW-DF2": [3.27, 3.27, -15.7, -9.8, -5.7], "r²SCAN+rVV10": [3.78, 3.78, -21.2, -14.3, -9.5], "optB88-vdW": [3.25, 3.25, -15.5, -9.7, -5.5], "RPBE": [1.63, 1.63, 1.7, 4.6, 6.6], "log10_prefactor": 18.9}], "CH2CHCH2*": [{"step": "CH2CHCH2* → CH2CHCH* + H*", "values": "as above"}, {"step": "CH2CHCH2* + O* → CH2CHCH* + OH*", "rev-vdW-DF2": [0.35, 1.48, -1.2, 1.3, 3.0], "r²SCAN+rVV10": [0.28, 1.54, -1.8, 0.8, 2.6], "optB88-vdW": [0.43, 1.61, -2.6, 0.1, 2.0], "RPBE": [0.49, 1.65, -3.0, -0.2, 1.7], "bonds_at_the_saddle": "C–H 1.45 Å, H–O 1.30 Å", "log10_prefactor": 14.3}], "CO*": [{"step": "CO* → CO(g)", "rev-vdW-DF2": [2.1, 2.1, -5.7, -1.9, 0.7], "r²SCAN+rVV10": [2.3, 2.3, -7.8, -3.7, -0.8], "optB88-vdW": [2.0, 2.0, -4.6, -1.0, 1.5], "RPBE": [1.58, 1.58, -0.2, 2.7, 4.6], "log10_prefactor": 16.6}, {"step": "CO* → C* + O*", "rev-vdW-DF2": [0.96, 2.8, -16.9, -11.8, -8.2], "r²SCAN+rVV10": [0.79, 2.83, -17.2, -12.1, -8.4], "optB88-vdW": [1.0, 2.84, -17.4, -12.2, -8.5], "RPBE": [1.24, 3.04, -19.5, -13.9, -10.0], "bonds_at_the_saddle": "C–O 1.86 Å", "log10_prefactor": 12.8}]}, "the_precursor_alone": {"about": "One dose and purge of the precursor on the clean face at 400 °C, in rev-vdW-DF2's simulation.", "gases_given_off_less_taken_up_per_nm2": {"CO(g)": 610, "C2H2(g)": 450, "H2(g)": 310, "Rh(CH2CHCH2)(CO)2(g)": -300, "CH3CHCH2(g)": 0.23}, "left_on_each_nm2": {"CCHC*": 3.6, "C2*": 0.52, "C*": 0.12}, "one_of_its_routes": "Rh(CH2CHCH2)(CO)2(g) → Rh(s) + 3/2 C2H2(g) + 2 CO(g) + H2(g)", "steps": [{"step": "Rh(CH2CHCH2)(CO)2(g) → Rh(CH2CHCH2)(CO)2*", "values": "as above"}, {"step": "Rh(CH2CHCH2)(CO)2* → Rh(CH2CHCH2)(CO)* + CO*", "values": "as above"}, {"step": "Rh(CH2CHCH2)(CO)* → Rh(CH2CHCH2)* + CO*", "values": "as above"}, {"step": "Rh(CH2CHCH2)* → Rh* + CH2CHCH2*", "values": "as above"}, {"step": "CH2CHCH2* → CH2CHCH* + H*", "values": "as above"}, {"step": "CH2CHCH* → CH2CHC* + H*", "values": "as above"}, {"step": "CH2CHC* → CHCHC* + H*", "values": "as above"}, {"step": "CHCHC* → CCHC* + H*", "values": "as above"}, {"step": "CCHC* → CHC* + C*", "values": "as above"}, {"step": "CHC* + H* → C2H2*", "rev-vdW-DF2": [-0.27, 0.7, 6.0, 7.3, 8.3], "r²SCAN+rVV10": [-0.17, 0.75, 5.4, 6.8, 7.8], "optB88-vdW": [-0.4, 0.7, 6.0, 7.3, 8.3], "RPBE": [-0.39, 0.7, 6.0, 7.3, 8.2], "bonds_at_the_saddle": "C–H 1.61 Å", "log10_prefactor": 13.5}, {"step": "CO* → CO(g)", "times": "2", "values": "as above"}, {"step": "C* + H* → CH*", "rev-vdW-DF2": [-0.28, 0.74, 5.5, 6.9, 7.8], "r²SCAN+rVV10": [-0.17, 0.82, 4.7, 6.2, 7.3], "optB88-vdW": [-0.35, 0.74, 5.5, 6.9, 7.9], "RPBE": [-0.37, 0.73, 5.6, 7.0, 8.0], "bonds_at_the_saddle": "C–H 1.61 Å", "log10_prefactor": 13.4}, {"step": "2 CH* → C2H2*", "times": "1/2", "rev-vdW-DF2": [0.46, 1.14, 0.6, 2.8, 4.3], "r²SCAN+rVV10": [0.57, 1.21, -0.1, 2.1, 3.7], "optB88-vdW": [0.4, 1.13, 0.7, 2.9, 4.4], "RPBE": [0.4, 1.13, 0.8, 2.9, 4.4], "bonds_at_the_saddle": "C–C 2.31 Å", "log10_prefactor": 12.8}, {"step": "C2H2* → C2H2(g)", "times": "3/2", "rev-vdW-DF2": [2.86, 2.86, -13.0, -7.8, -4.2], "r²SCAN+rVV10": [3.15, 3.15, -16.1, -10.4, -6.4], "optB88-vdW": [2.71, 2.71, -11.5, -6.6, -3.1], "RPBE": [2.1, 2.1, -5.0, -1.2, 1.5], "log10_prefactor": 17.3}, {"step": "2 H* → H2*, with no saddle by assumption", "values": "as above"}, {"step": "H2* → H2(g)", "values": "as above"}, {"step": "Rh* → Rh(s)", "values": "as above"}]}, "by_thermodynamics": {"about": "Each reactant's most favourable overall reaction by itself or with the film, whatever its rate, among the calculated solids and this network's gases, by rev-vdW-DF2's free energy at 300 °C.", "Rh(CH2CHCH2)(CO)2": {"reaction": "Rh(CH2CHCH2)(CO)2(g) → Rh(s) + 11/4 C(s) + CO2(g) + 5/4 CH4(g)", "electronic energy, and free energy at 200, 300 and 400 °C with each gas at 1 bar, in eV": {"rev-vdW-DF2": [-2.98, -3.39, -3.47, -3.55], "r²SCAN+rVV10": [-3.1, -3.51, -3.59, -3.67], "optB88-vdW": [-2.92, -3.33, -3.41, -3.49], "RPBE": [-2.18, -2.58, -2.67, -2.74]}, "agreement": "The functionals agree on the sign at 300 °C, where they differ by up to 0.92 eV, or 28% of its mean size."}, "O3": {"reaction": "3/2 Rh(s) + O3(g) → 3/2 RhO2(s)", "electronic energy, and free energy at 200, 300 and 400 °C with each gas at 1 bar, in eV": {"rev-vdW-DF2": [-5.55, -4.43, -4.21, -3.99], "r²SCAN+rVV10": [-6.35, -5.22, -5.01, -4.79], "optB88-vdW": [-5.94, -4.82, -4.6, -4.38], "RPBE": [-4.22, -3.1, -2.88, -2.67]}, "agreement": "The functionals agree on the sign at 300 °C, where they differ by up to 2.13 eV, or 51% of its mean size."}}, "decomposition_in_the_gas": {"method": "Single points in Gaussian bases in our DFT code, on PBE0-D3(BJ) structures, for the single steps that a search with the learned potential OrbMol-v2 found likeliest. Saddles have transition-state theory's rates, and bonds that break without one a ceiling, from rejoining at every collision. The rates are for 10 Pa of the vapour in 100 Pa of N2, and are forward ones alone, so less is lost where the products rejoin. Surfaces, chains and routes of several steps aren't counted, and can be far faster. Against 5 measured rates of silanes' and aluminium alkyls' eliminations at high pressure, the rates were off by a mean factor of 18.1 in ωB97M-V, 19.8 in PBE0-D3(BJ) and 86.0 in r²SCAN-D4. As free-energy barriers, in ωB97M-V, 8 differences between them of over 0.2 eV (0.68 on average) were 29% off, and 100% had the right sign. So ωB97M-V missed our pass mark (tenfold, with differences under 50% off and 85% right in sign). No transition metal's rate was checked, nor the slowing at low pressure. These rates aren't in the simulation.", "Rh(CH2CHCH2)(CO)2": {"fastest_at_400_°C": "Rh(CH2CHCH2)(CO)2 → Rh(CH2CHCH2)(CO) + CO", "log10 of a ceiling on the calculated channels' forward rate per second at 200, 300 and 400 °C": {"ωB97M-V": [-1.3, 1.8, 3.7], "PBE0-D3(BJ)": [-3.8, 0.0, 2.5], "r²SCAN-D4": [-5.3, -1.3, 1.5], "ωB97M(2)": [-3.3, 0.4, 2.8], "CCSD(T)": [-2.2, 1.2, 3.3]}}, "O3": {"fastest_at_400_°C": "O3 → O2 + O", "log10 of a ceiling on the calculated channels' forward rate per second at 200, 300 and 400 °C": {"ωB97M-V": [0.5, 1.8, 2.7], "PBE0-D3(BJ)": [0.5, 1.8, 2.7], "r²SCAN-D4": [-1.4, 0.2, 1.4], "ωB97M(2)": [0.3, 1.6, 2.5], "CCSD(T)": [-1.6, 0.1, 1.3]}}}}, "simulated_growth": {"about": "Simulated every 25 °C. Growth is the metal's atoms a nm² in the last cycle, and counts from 0.15. It's unlimited, as in chemical vapour deposition, if it's over 30 or if a dose of the precursor by itself still deposits over a quarter as much after 200 to 1,900 s of it, on the shared steps, which lack any traps or routes that this cycle's add. That deposit may then still be changing, by tenfold or more. What one reactant deposits otherwise is named at about that share, and etching is a net loss of the metal. Such rates assume an endless supply of gas. Self-limited growth needn't be saturated, since the cycle may clear the residues that stop a reactant by itself. A window is where growth is self-limited, the metal's share of the deposit is within 9 at.% of the film's, the precursor doesn't go on depositing with its residues, and no foreign solid is named. One is named only if it's favoured at the end of every dose (in unlimited growth, of the precursor's), among the elements and the incomplete set of compounds, nearly all binary, that were calculated. The face also has to hold over one atom a nm² of each of its foreign elements, even if only in whole ligands, so a solid may be favoured within a window too. Of several, the one that gains most for each of its atoms is named, though another may be more stable. All four functionals put every checked deposition from a halide, a carbonyl or RuO4 too far uphill, by about half of its enthalpy's mean size, so a lack of growth, or etching, may be false even where they agree.", "doubt": "Its outcome depends on steps whose tops weren't found. The precursor's carbon has no sink in the model's main runs, so any that stays shuts the face, and limits the growth by assumption. A lack of deposition by the precursor alone, or a window's upper end, is therefore no sign that it's stable. In the other limit, if its carbon can also become graphite with no barrier, which may be too easy, the precursor alone first goes on depositing at 200 °C in rev-vdW-DF2. Only bare C atoms and chains become graphite, so any other fragments can jam the face, and delay that by over 100 K. Whether rev-vdW-DF2 has a window rests on which adsorbates are assumed to crowd each other.", "rev-vdW-DF2": {"outcomes": {"50 to 150 °C": "no growth of Rh, with solid RhO2 favoured", "175 to 225 °C": "self-limited growth", "250 to 650 °C": "unlimited growth, with solid C favoured"}, "°C": [100, 150, 200, 250, 300, 350, 400], "Rh in a cycle": [0, 0, 4.1, 4.5, 16, 80, 300], "Rh from the precursor alone, with no sink for its carbon": [0, 0, 0.053, 1.2, 13, 77, 300], "Rh from the precursor alone, if its residues can form solids, and its carbon graphite, with no barrier": [0, 0, 4.1, 6.1, 40, 430, 3400], "C left in broken ligands by its first dose": [7.2, 12, 12, 12, 12, 12, 12], "at_150_°C_where_the_cycles_give_no_growth": {"left_on_each_nm2": {"O*": 16, "CCHC*": 3.5, "RhO(CH2CHCH2)*": 0.43}, "most_limiting_step": "CCHC* → CHC* + C*, in the dose and purge of O3. Its barrier on the bare face is 1.13 eV. Made ten times faster both ways, it raises the growth a few cycles later from 4e-07 to 0.0039, the most of 1 tried that pile up no residue. Over the last 20 of 200 more cycles the mean growth is 1.1 with that haste, and 3.7e-07 without."}}, "r²SCAN+rVV10": {"outcomes": {"50 to 200 °C": "no growth of Rh, with solid RhO2 favoured", "225 to 250 °C": "self-limited growth", "275 to 650 °C": "unlimited growth, with solid C favoured"}, "°C": [100, 150, 200, 250, 300, 350, 400], "Rh in a cycle": [0, 0, 0, 4.5, 7.0, 48, 220], "Rh from the precursor alone, with no sink for its carbon": [0.009, 0, 0.043, 0.53, 6.2, 46, 220], "Rh from the precursor alone, if its residues can form solids, and its carbon graphite, with no barrier": [0.009, 0, 0.085, 5.0, 18, 170, 1400], "C left in broken ligands by its first dose": [7.1, 7.9, 12, 12, 12, 12, 12], "at_200_°C_where_the_cycles_give_no_growth": {"left_on_each_nm2": {"O*": 16, "RhO(CH2CHCH2)*": 2.7, "CCHC*": 0.77}, "most_limiting_step": "The face is still slowly filling with O, of which the doses remove less than they bring."}}, "optB88-vdW": {"outcomes": {"50 to 150 °C": "no growth of Rh, with solid RhO2 favoured", "175 to 225 °C": "self-limited growth", "250 to 650 °C": "unlimited growth, with solid C favoured"}, "°C": [100, 150, 200, 250, 300, 350, 400], "Rh in a cycle": [0, 0, 4.4, 8.6, 73, 610, 3100], "Rh from the precursor alone, with no sink for its carbon": [0, 0.0088, 0.18, 4.6, 69, 610, 3100], "Rh from the precursor alone, if its residues can form solids, and its carbon graphite, with no barrier": [0, 0.0099, 4.2, 9.3, 90, 940, 6900], "C left in broken ligands by its first dose": [7.5, 12, 12, 12, 12, 12, 12], "at_150_°C_where_the_cycles_give_no_growth": {"left_on_each_nm2": {"O*": 16, "CCHC*": 2.7, "RhO(CH2CHCH2)*": 1.1}, "most_limiting_step": "The face is still slowly filling with O, of which the doses remove less than they bring."}}, "RPBE": {"outcomes": {"50 to 200 °C": "no growth of Rh, with solid RhO2 favoured", "225 to 650 °C": "unlimited growth, with solid C favoured"}, "°C": [100, 150, 200, 250, 300, 350, 400], "Rh in a cycle": [0, 0, 0, 13, 67, 190, 370], "Rh from the precursor alone, with no sink for its carbon": [0, 0.015, 0.54, 9.2, 64, 180, 360], "Rh from the precursor alone, if its residues can form solids, and its carbon graphite, with no barrier": [0, 0.043, 4.3, 22, 390, 9000, 140000], "C left in broken ligands by its first dose": [8.1, 10, 10, 9.8, 8.8, 7.5, 6.5], "at_200_°C_where_the_cycles_give_no_growth": {"left_on_each_nm2": {"O*": 14, "RhO(CH2CHCH2)*": 3.3}, "most_limiting_step": "The face is still slowly filling with C and O, of which the doses remove less than they bring."}}, "rev-vdW-DF2, if every adsorbate crowds every other": {"50 to 250 °C": "no growth of Rh, with solid RhO2 favoured", "275 to 650 °C": "unlimited growth, with solid C favoured"}}, "one_simulated_cycle": {"about": "Cycle 3 of rev-vdW-DF2's simulation at 200 °C, on each nm². Only the largest amounts are given.", "doses": [{"dose": "Rh(CH2CHCH2)(CO)2", "gases_given_off_less_taken_up": {"CO2(g)": 8.2, "H2(g)": 7.7, "Rh(CH2CHCH2)(CO)2(g)": -4.1, "H2O(g)": 0.44, "CO(g)": 0.09, "C2H2(g)": 0.072, "CH3CHCH2(g)": 0.019}, "left_after_its_purge": {"O*": 7.2, "CCHC*": 4.0}}, {"dose": "O3", "gases_given_off_less_taken_up": {"O2(g)": 26000000, "O3(g)": -17000000, "CO2(g)": 12, "H2O(g)": 2.0}, "left_after_its_purge": {"O*": 16}}]}, "simulated_window_up_to_400_°C": {"rev-vdW-DF2": "175 to 225 °C", "r²SCAN+rVV10": "225 to 250 °C", "optB88-vdW": "175 to 225 °C", "RPBE": "none", "agreement": "The functionals disagree on whether there is one.", "rev-vdW-DF2, if every adsorbate crowds every other": "none", "rev-vdW-DF2, if the steps whose tops weren't found have no barrier": "175 to 250 °C", "what the precursor's own deposition leaves of each window if its carbon can also become graphite with no barrier": {"rev-vdW-DF2": "175 °C", "r²SCAN+rVV10": "none", "optB88-vdW": "none"}, "caveat": "Within rev-vdW-DF2's window, a long dose of the precursor by itself favours solid C. It might go on decomposing on that solid, which the model can't show, so a real window may end far lower.", "solids_within_a_cycle": "At 200 °C rev-vdW-DF2 favours solid C after Rh(CH2CHCH2)(CO)2, by 1.25 eV an atom; and RhO2 after O3, by 1.31 eV an atom. The model keeps such atoms on top, for another dose to remove, so a real film may be less pure, or that solid."}}